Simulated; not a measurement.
{"series": "the step X–H + H on an anion → bare X + H₂, in a cell of charge +1 (X is the site's own atom), at the dangling bonds in a stack of Al₂O₃ on 4H-SiC(0001)", "what_changes": "the site", "about": "These values are gathered from the members' own records, and the series may have further members that aren't given here. A pair of members is compared in the methods that have both. The methods disagree on it if two put it in opposite orders, each by more than any stated margin, and it's otherwise too close to tell if one is within that margin. Signs are counted likewise. A percentage is null where the mean size is within the margin. Agreement between methods doesn't show that they're right.", "quantities": [{"quantity": "the barrier from the start, in eV", "methods_and_checks": ["Plane-wave PAW DFT, with waves that fade out about a cutoff of 510 eV and end at 561, the one k-point (¼, ¼, ¼) and 0.01 eV of Gaussian smearing. A learned potential proposed each route, and r²SCAN and HSE06 each relaxed its ends and its elastic band, unless a member's note says otherwise. The other hybrids are single points on HSE06's path, and the other functionals on r²SCAN's. Each member has its own lowest route, so the partner atoms can differ, as well as what the series changes. A route has a start and an end. Each is this route's own local minimum, with the reactants or the products side by side, and their lowest form can lie well under it. A site alone was relaxed once from the clean stack's structure, with no search for lower forms. Against 10 measured activation energies of H₂'s reaction with dangling bonds and of the H's loss, with zero-point terms, HSE06 was 0.35 eV off on average (16% of their size). That missed our marks, but beat predicting no change between like cases. The others' mean misses were: HISS 0.36 eV (17%), r²SCAN 0.39 eV (18%). At the Si and Ge of a channel, its barriers counted from H₂ in the gas were on average 0.33 eV too low (21%), and its energies to free an H atom 0.48 eV too high (18%). Some of the measured barriers count from H₂ dissolved in the oxide, which could move that first error by 0.1 eV (6%) either way. Those are all in Si, SiGe, SiC or SiO₂, and no other material's, passivant's or step's energy was checked. For Al₂O₃ on 4H-SiC(0001), the HSE06 barrier for holes from 4H-SiC into amorphous Al₂O₃, at its (0001) face, is 0.25 eV (14%) under one laboratory's measurement. For Al₂O₃ on 4H-SiC(0001), the HSE06 barrier for electrons from 4H-SiC into amorphous Al₂O₃, at its (0001) face, is 0.89 eV (57%) under one laboratory's measurement. On Al₂O₃ on 4H-SiC(0001): The disorder of so small a cell leaves a built-in field of about 0.9 V/nm in the film, in HSE06, which shifts its levels with depth."], "members": [{"member": "a dangling bond on Si, backed by three C, at H151, 0.9 Å into the 4H-SiC from interface 1, the Si face, (0001), of 4H-SiC under Al₂O₃", "note": "In HSE06 and r²SCAN the end reacted as it relaxed, so it was relaxed again with Si136–H286 and O213–H287 held apart, at about a learned potential's distance. It is no minimum, and energies that count from it depend on that distance. In HSE06 and r²SCAN the end's H₂ is stretched, so it is bound to the site and not free. In HSE06 and r²SCAN the program warned that the band's barrier is doubtful. In HSE06 and r²SCAN no point of the path is higher than its end, which stands for the top. The two paths differ in whether O161–Al201 changes, so some of the functionals' spread may come from that.", "HSE06": 1.27, "HISS": 1.3, "r²SCAN": 1.18}, {"member": "a dangling bond on Si, backed by three C, at H158, 0.8 Å into the 4H-SiC from interface 1, the Si face, (0001), of 4H-SiC under Al₂O₃", "HSE06": 1.66, "HISS": 1.8, "r²SCAN": 1.56}], "agreement": {"margin": 0.05, "all methods": {"on_each_member's_sign": {"agree": 2, "disagree": 0}, "on_each_pair's_order": {"agree": 1, "disagree": 0}}, "HISS against HSE06": {"on_each_member's_sign": {"agree": 2, "disagree": 0}, "on_each_pair's_order": {"agree": 1, "disagree": 0}, "mean_difference": 0.085, "mean_absolute_difference_as_percent_of_the_mean_size": 5.8, "mean_absolute_difference_in_changes_between_members_as_percent_of_their_mean_size": 28.2}, "r²SCAN against HSE06": {"on_each_member's_sign": {"agree": 2, "disagree": 0}, "on_each_pair's_order": {"agree": 1, "disagree": 0}, "mean_difference": -0.095, "mean_absolute_difference_as_percent_of_the_mean_size": 6.5, "mean_absolute_difference_in_changes_between_members_as_percent_of_their_mean_size": 2.6}}}, {"quantity": "the reverse barrier, in eV", "methods_and_checks": ["Plane-wave PAW DFT, with waves that fade out about a cutoff of 510 eV and end at 561, the one k-point (¼, ¼, ¼) and 0.01 eV of Gaussian smearing. A learned potential proposed each route, and r²SCAN and HSE06 each relaxed its ends and its elastic band, unless a member's note says otherwise. The other hybrids are single points on HSE06's path, and the other functionals on r²SCAN's. Each member has its own lowest route, so the partner atoms can differ, as well as what the series changes. A route has a start and an end. Each is this route's own local minimum, with the reactants or the products side by side, and their lowest form can lie well under it. A site alone was relaxed once from the clean stack's structure, with no search for lower forms. Against 10 measured activation energies of H₂'s reaction with dangling bonds and of the H's loss, with zero-point terms, HSE06 was 0.35 eV off on average (16% of their size). That missed our marks, but beat predicting no change between like cases. The others' mean misses were: HISS 0.36 eV (17%), r²SCAN 0.39 eV (18%). At the Si and Ge of a channel, its barriers counted from H₂ in the gas were on average 0.33 eV too low (21%), and its energies to free an H atom 0.48 eV too high (18%). Some of the measured barriers count from H₂ dissolved in the oxide, which could move that first error by 0.1 eV (6%) either way. Those are all in Si, SiGe, SiC or SiO₂, and no other material's, passivant's or step's energy was checked. For Al₂O₃ on 4H-SiC(0001), the HSE06 barrier for holes from 4H-SiC into amorphous Al₂O₃, at its (0001) face, is 0.25 eV (14%) under one laboratory's measurement. For Al₂O₃ on 4H-SiC(0001), the HSE06 barrier for electrons from 4H-SiC into amorphous Al₂O₃, at its (0001) face, is 0.89 eV (57%) under one laboratory's measurement. On Al₂O₃ on 4H-SiC(0001): The disorder of so small a cell leaves a built-in field of about 0.9 V/nm in the film, in HSE06, which shifts its levels with depth."], "members": [{"member": "a dangling bond on Si, backed by three C, at H151, 0.9 Å into the 4H-SiC from interface 1, the Si face, (0001), of 4H-SiC under Al₂O₃", "note": "In HSE06 and r²SCAN the end reacted as it relaxed, so it was relaxed again with Si136–H286 and O213–H287 held apart, at about a learned potential's distance. It is no minimum, and energies that count from it depend on that distance. In HSE06 and r²SCAN the end's H₂ is stretched, so it is bound to the site and not free. In HSE06 and r²SCAN the program warned that the band's barrier is doubtful. In HSE06 and r²SCAN no point of the path is higher than its end, which stands for the top. The two paths differ in whether O161–Al201 changes, so some of the functionals' spread may come from that.", "HSE06": 0.0, "HISS": 0.0, "r²SCAN": 0.0}, {"member": "a dangling bond on Si, backed by three C, at H158, 0.8 Å into the 4H-SiC from interface 1, the Si face, (0001), of 4H-SiC under Al₂O₃", "HSE06": 0.05, "HISS": 0.09, "r²SCAN": 0.04}], "agreement": {"margin": 0.05, "all methods": {"on_each_member's_sign": {"agree": 0, "disagree": 0, "too_close_to_tell": 2}, "on_each_pair's_order": {"agree": 0, "disagree": 0, "too_close_to_tell": 1}}, "HISS against HSE06": {"on_each_member's_sign": {"agree": 0, "disagree": 0, "too_close_to_tell": 2}, "on_each_pair's_order": {"agree": 0, "disagree": 0, "too_close_to_tell": 1}, "mean_difference": 0.02, "mean_absolute_difference_as_percent_of_the_mean_size": null, "mean_absolute_difference_in_changes_between_members_as_percent_of_their_mean_size": null}, "r²SCAN against HSE06": {"on_each_member's_sign": {"agree": 0, "disagree": 0, "too_close_to_tell": 2}, "on_each_pair's_order": {"agree": 0, "disagree": 0, "too_close_to_tell": 1}, "mean_difference": -0.005, "mean_absolute_difference_as_percent_of_the_mean_size": null, "mean_absolute_difference_in_changes_between_members_as_percent_of_their_mean_size": null}}}, {"quantity": "the reaction energy, in eV", "methods_and_checks": ["Plane-wave PAW DFT, with waves that fade out about a cutoff of 510 eV and end at 561, the one k-point (¼, ¼, ¼) and 0.01 eV of Gaussian smearing. A learned potential proposed each route, and r²SCAN and HSE06 each relaxed its ends and its elastic band, unless a member's note says otherwise. The other hybrids are single points on HSE06's path, and the other functionals on r²SCAN's. Each member has its own lowest route, so the partner atoms can differ, as well as what the series changes. A route has a start and an end. Each is this route's own local minimum, with the reactants or the products side by side, and their lowest form can lie well under it. A site alone was relaxed once from the clean stack's structure, with no search for lower forms. Against 10 measured activation energies of H₂'s reaction with dangling bonds and of the H's loss, with zero-point terms, HSE06 was 0.35 eV off on average (16% of their size). That missed our marks, but beat predicting no change between like cases. The others' mean misses were: HISS 0.36 eV (17%), r²SCAN 0.39 eV (18%). At the Si and Ge of a channel, its barriers counted from H₂ in the gas were on average 0.33 eV too low (21%), and its energies to free an H atom 0.48 eV too high (18%). Some of the measured barriers count from H₂ dissolved in the oxide, which could move that first error by 0.1 eV (6%) either way. Those are all in Si, SiGe, SiC or SiO₂, and no other material's, passivant's or step's energy was checked. For Al₂O₃ on 4H-SiC(0001), the HSE06 barrier for holes from 4H-SiC into amorphous Al₂O₃, at its (0001) face, is 0.25 eV (14%) under one laboratory's measurement. For Al₂O₃ on 4H-SiC(0001), the HSE06 barrier for electrons from 4H-SiC into amorphous Al₂O₃, at its (0001) face, is 0.89 eV (57%) under one laboratory's measurement. On Al₂O₃ on 4H-SiC(0001): The disorder of so small a cell leaves a built-in field of about 0.9 V/nm in the film, in HSE06, which shifts its levels with depth."], "members": [{"member": "a dangling bond on Si, backed by three C, at H151, 0.9 Å into the 4H-SiC from interface 1, the Si face, (0001), of 4H-SiC under Al₂O₃", "note": "In HSE06 and r²SCAN the end reacted as it relaxed, so it was relaxed again with Si136–H286 and O213–H287 held apart, at about a learned potential's distance. It is no minimum, and energies that count from it depend on that distance. In HSE06 and r²SCAN the end's H₂ is stretched, so it is bound to the site and not free. In HSE06 and r²SCAN the program warned that the band's barrier is doubtful. In HSE06 and r²SCAN no point of the path is higher than its end, which stands for the top. The two paths differ in whether O161–Al201 changes, so some of the functionals' spread may come from that.", "HSE06": 1.27, "HISS": 1.3, "r²SCAN": 1.18}, {"member": "a dangling bond on Si, backed by three C, at H158, 0.8 Å into the 4H-SiC from interface 1, the Si face, (0001), of 4H-SiC under Al₂O₃", "HSE06": 1.61, "HISS": 1.71, "r²SCAN": 1.52}], "agreement": {"margin": 0.05, "all methods": {"on_each_member's_sign": {"agree": 2, "disagree": 0}, "on_each_pair's_order": {"agree": 1, "disagree": 0}}, "HISS against HSE06": {"on_each_member's_sign": {"agree": 2, "disagree": 0}, "on_each_pair's_order": {"agree": 1, "disagree": 0}, "mean_difference": 0.065, "mean_absolute_difference_as_percent_of_the_mean_size": 4.5, "mean_absolute_difference_in_changes_between_members_as_percent_of_their_mean_size": 20.6}, "r²SCAN against HSE06": {"on_each_member's_sign": {"agree": 2, "disagree": 0}, "on_each_pair's_order": {"agree": 1, "disagree": 0}, "mean_difference": -0.09, "mean_absolute_difference_as_percent_of_the_mean_size": 6.3, "mean_absolute_difference_in_changes_between_members_as_percent_of_their_mean_size": 0.0}}}]}